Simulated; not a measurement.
{"formula": "Sr9H14O2", "space_group": "P-3", "property": "effective masses", "method": {"name": "r²SCAN without spin–orbit coupling or phonons, as the bare bands' conductivity masses, averaged over each edge's carriers at 300 K", "program": "The DFT code and BoltzTraP2 26.3.1", "known_error": "In our tests against HSE06 with spin–orbit coupling, r²SCAN's mean masses were 8% off for the electrons of 12 semiconductors and 13% off for the holes of nine, which were mostly too light."}, "notes": ["A carrier's mass is the harmonic mean over directions.", "The distance to the next band is the least at one k-point, among the states within 0.1 eV of the edge.", "A density-of-states mass gives the effective density of states at 300 K, and can lie under the conductivity mass where a band isn't parabolic.", "The remaining notes are on the crystal's structure and ground state.", "The gap in r²SCAN is typically 20 to 30% too narrow, by our tests."], "values": {"electron_mass_mₑ": 1.2, "electron_masses_by_direction_mₑ": {"in the ab plane": 1.3, "along c": 0.94}, "electron_density_of_states_mass_mₑ": 2.5, "effective_density_of_conduction_states_at_300_K_per_cm3": 9.9e+19, "conduction_bottom_at": "M", "distance_to_the_next_conduction_band_eV": 0.14, "hole_mass_mₑ": 2.9, "hole_masses_by_direction_mₑ": {"in the ab plane": 2.7, "along c": 3.3}, "hole_density_of_states_mass_mₑ": 2.5, "effective_density_of_valence_states_at_300_K_per_cm3": 9.9e+19, "valence_top_at": "Γ", "distance_to_the_next_valence_band_eV": 0.39}, "structure": {"cell": {"a": 7.24, "c": 10.14}, "sites": [["Sr", "1a", 0, 0, 0], ["Sr", "2d", "1/3", "2/3", 0.0276], ["Sr", "6g", 0.0463, 0.3491, 0.3374], ["O", "2d", "1/3", "2/3", 0.2565], ["H", "2c", 0, 0, 0.2532], ["H", "6g", 0.0339, 0.6825, 0.9097], ["H", "6g", 0.0513, 0.3699, 0.5894]], "relaxed_in": "r²SCAN", "starting_structure": "a calculated one from the Alexandria database"}, "ground_state": {"method": "r²SCAN", "program": "dft", "energy_above_hull_meV_per_atom": 45, "magnetic_order": "none"}, "run_times": {"this_property": ["r²SCAN single point with band energies, 5 runs (25 atoms, 24 k-points): from 7 s (bands at 28 k-points) to 36 s (bands at 320 k-points) on 16 vCPUs (Intel Xeon), summing to 1.9 min.", "BoltzTraP2, band interpolation and Boltzmann transport (25 atoms, 5 bands, 478 irreducible k-points): 5 s on 4 vCPUs (AMD EPYC).", "Together these used 30 vCPU-minutes."]}}